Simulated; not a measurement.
{"formula": "Ag5Al6", "space_group": "C2/m", "property": "Bader charges", "method": {"name": "r²SCAN, with Bader's analysis of the density", "program": "our DFT code", "known_error": "In our tests on over 100 crystals, our DFT code's and VASP's mean charges of an element differed by 0.01 e in the median, and by about 0.3 e at most, in perchlorates, where our DFT code's match a calculation with all the electrons."}, "notes": ["Sites are numbered by element in the order of the structure's list, and are given only where an element's atoms differ by 0.05 e or more.", "A Bader charge is not an oxidation state: in a salt it's usually smaller, and in an alloy it also counts how the atoms share the space.", "Our own script averages the atoms' charges, and gives any maximum of the density on a bond between two like atoms of a non-metal or metalloid to those atoms.", "Electrons between the atoms, as in an electride, count as an atom's unless the density has a maximum there."], "values": {"mean_charges_e": {"Ag": -0.56, "Al": 0.47}, "charges_of_unlike_sites_e": {"Ag1": -0.36, "Ag2": -0.87, "Ag3": -0.34, "Al1": 0.39, "Al2": 0.23, "Al3": 0.79}, "mean_basin_volumes_Å3": {"Ag": 19.2, "Al": 14.1}}, "structure": {"cell": {"a": 9.301, "b": 2.881, "c": 13.492, "beta": 90.57}, "sites": [["Ag", "2a", 0, 0, 0], ["Ag", "4i", 0.1748, 0, 0.2806], ["Ag", "4i", 0.2661, 0, 0.9029], ["Al", "4i", 0.0969, 0, 0.6388], ["Al", "4i", 0.367, 0, 0.5416], ["Al", "4i", 0.4585, 0, 0.1788]], "relaxed_in": "r²SCAN", "starting_structure": "a calculated one from the Alexandria database"}, "ground_state": {"method": "r²SCAN", "program": "our DFT code", "energy_above_hull_meV_per_atom": 28, "magnetic_order": "none"}, "run_times": {"this_property": ["Our DFT code, r²SCAN single point with Bader charges (11 atoms, 576 k-points): 11 s on 16 vCPUs (AMD EPYC)."]}}